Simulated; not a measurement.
{"formula": "CaLaON", "space_group": "P4/mmm", "property": "band gap", "method": {"name": "HSE06, without phonons or spin–orbit coupling, but for the values that name the coupling", "program": "dft", "known_error": "In our tests on 150 semiconductors to which it gave 1 to 4 eV, HSE06 missed the measured gap by 0.3 eV on average, and was up to about 1 eV too narrow in ionic ones."}, "notes": ["The change that spin–orbit coupling makes to the gap is from HSE06 made self-consistent with it.", "In our tests on 16 gaps under 4 eV, HSE06 with the coupling was 0.2 eV narrower than measured on average, and it can be 1 eV narrower in an ionic crystal."], "caution": "The crystal's structure or ground state is in some doubt; see the notes after the results.", "structure": {"cell": {"a": 3.636, "c": 5.03}, "sites": [["Ca", "1a", 0, 0, 0], ["La", "1d", 0.5, 0.5, 0.5], ["O", "1c", 0.5, 0.5, 0], ["N", "1b", 0, 0, 0.5]], "relaxed_in": "r²SCAN", "starting_structure": "a calculated one from the Open Quantum Materials Database"}, "values": {"band_gap_eV": 1.06, "gap_type": "indirect", "valence_top_at": "M", "conduction_bottom_at": "Γ", "least_direct_gap_eV": 1.39, "least_direct_gap_at": "M", "band_gap_with_spin_orbit_eV": 0.9, "least_direct_gap_with_spin_orbit_eV": 1.21}, "ground_state": {"method": "r²SCAN", "program": "dft", "energy_above_hull_meV_per_atom": 71, "band_gap_eV": 0.44, "magnetic_order": "none"}, "notes_on_the_results": {"notes": ["The remaining notes are on the crystal's structure and ground state.", "The crystal's relaxation moved far from the starting structure.", "The crystal's relaxation began in space group Pmma with 8 atoms in the primitive cell, and ended within 0.03 Å of the higher symmetry of space group P4/mmm."]}, "run_times": {"this_property": ["HSE06 single point with band energies (4 atoms, 216 k-points, bands at 2 k-points): 8 s on 16 vCPUs (AMD EPYC).", "r²SCAN+SOC single point with band energies (4 atoms, 245 k-points, with a search for the band edges over many further k-points): 9 s on 4 vCPUs (AMD EPYC).", "HSE06+SOC single point (4 atoms, 216 k-points): 27 s on 16 vCPUs (Intel Xeon).", "Together these used 9.9 vCPU-minutes."]}}